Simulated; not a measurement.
{"formula": "ZnSiAs2", "space_group": "I-42d", "property": "relaxed structure and ground state", "method": {"name": "B3LYP", "program": "dft", "in_general": "The crystal is relaxed with density functional theory in a plane-wave PAW code, using B3LYP, a hybrid functional that was fitted to molecules, with a fifth of exact exchange, with spin. DFT starts from a learned potential's guess (PET-MAD or PET-OMat) where that lies near the starting structure, and from the starting structure too where the guess goes far. A few collinear magnetic orders are tried wherever a moment survives, and the relaxation keeps the starting symmetry unless such an order lowers it. All this is at 0 K, for perfectly ordered crystals, without zero-point energy, spin–orbit coupling, a Hubbard U or long-range dispersion forces. Here r²SCAN relaxes each crystal first and searches its magnetic orders. B3LYP then relaxes it again on a coarser k-mesh, and its energy is corrected to the usual mesh by the change that r²SCAN shows between the two. In HSE06, where we tested it, that leaves an error of about 2 meV per atom in an insulator, and up to 20 in a metal. Where both functionals give a crystal no moments and a gap of over 0.15 eV, and r²SCAN shows that the coarser mesh displaces its structure, that is corrected in the same way."}, "values": {"volume_Å3_per_atom": 22.57, "density_g_per_cm3": 4.48, "formation_energy_eV_per_atom": -0.273, "band_gap_eV": 1.85, "least_direct_gap_eV": 1.85, "magnetic_order": "none"}, "structure": {"cell": {"a": 5.704, "c": 11.097}, "sites": [["Zn", "4a", 0, 0, 0], ["Si", "4b", 0, 0, 0.5], ["As", "8d", 0.2659, 0.25, 0.125]], "relaxed_in": "B3LYP", "starting_structure": "a calculated one from the Materials Project", "before_relaxation": {"space_group": "I-42d", "cell": {"a": 5.607, "c": 10.939}, "sites": [["Zn", "4a", 0, 0, 0], ["Si", "4b", 0, 0, 0.5], ["As", "8d", 0.2628, 0.25, 0.125]]}}, "notes_on_the_results": {"notes": ["Relaxed ZnSiAs₂: space group I-42d, 8 atoms in the primitive cell, 22.57 Å³ per atom, 4.48 g/cm³", "Neighbours: Zn has 4 As at 2.50 Å [ZnAs₄ tetrahedron]. Si has 4 As at 2.40 Å [SiAs₄ tetrahedron]. As has 2 Si at 2.40 Å and 2 Zn at 2.50 Å. The shortest Zn–Zn distance is 3.98 Å, Zn–Si 3.98 Å and Si–Si 3.98 Å.", "Formation energy: −0.273 eV per atom, from hcp Zn (space group P6_3/mmc), Si (space group Fd-3m) and grey As (space group R-3m).", "Magnetism: no moments.", "r²SCAN had relaxed the crystal to 21.46 Å³ per atom.", "Band gap (B3LYP): 1.85 eV, direct, at Γ. On this structure r²SCAN's gap is 1.28 eV, and direct."]}, "run_times": {"this_calculation": ["r²SCAN single point, 4 runs (8 atoms): from 4 s (32 k-points) to 21 s (75 k-points, spin-polarised) on 4 vCPUs (AMD EPYC), summing to 42 s.", "r²SCAN relaxation (8 atoms, 75 k-points, 4 steps): 17 s on 4 vCPUs (AMD EPYC).", "B3LYP relaxation (8 atoms, 32 k-points, 5 steps): 2.2 min on 16 vCPUs (AMD EPYC).", "r²SCAN single point with band energies, 2 runs (8 atoms, 75 k-points): 7 s (bands at 21 k-points) and 21 s (bands at 38 k-points) on 4 vCPUs.", "B3LYP single point with band energies (8 atoms, 75 k-points, bands at 3 k-points): 34 s on 16 vCPUs (AMD EPYC).", "Together these used 50 vCPU-minutes."]}}